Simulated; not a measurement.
{"formula": "Y2Te", "space_group": "Pnma", "property": "a calculation that gave no result", "of": {"calculation": "the spins' linear response", "settings": {"transition": "Curie", "functional": "r2SCAN"}}, "method": {"name": "the spins' linear response, for the crystal as relaxed in r²SCAN+rVV10", "program": "dft"}, "caution": "The crystal's structure or ground state is in some doubt; see the notes after the results.", "structure": {"cell": {"a": 8.229, "b": 3.963, "c": 10.566}, "sites": [["Y", "4c", 0.0046, 0.25, 0.1641], ["Y", "4c", 0.3408, 0.25, 0.9451], ["Te", "4c", 0.1975, 0.25, 0.6701]], "relaxed_in": "r²SCAN+rVV10", "starting_structure": "a calculated one from the Alexandria database"}, "ground_state": {"method": "r²SCAN+rVV10", "program": "dft", "energy_above_hull_meV_per_atom": 48, "magnetic_order": "ferromagnetic", "kind_of_order_is_decided_in_this_method": false}, "notes_on_the_results": {"notes": ["The calculation in r²SCAN gave no ordering temperature. The response couldn't be completed, as happens where a moment dies on the finer mesh or the state is unstable, so there are no values.", "The remaining notes are on the crystal's structure and ground state.", "Another structure of this formula, one built by analogy with a form of Dy₂Te, in space group Pnma too but with its atoms arranged differently, lies 47 meV per atom below the crystal.", "The magnetic order is undecided, since the lowest states are too close to rank with confidence. DFT often gives a metal weak moments that the real one lacks, so this one's may not be real."]}, "run_times": {"this_calculation": ["r²SCAN single point (12 atoms, 48 k-points, spin-polarised, light settings): 16 s on 4 vCPUs (AMD EPYC).", "r²SCAN single point with exchange couplings, stopped by an error (12 atoms, 324 k-points, spin-polarised): 3.9 min on 16 vCPUs (Intel Xeon).", "Together these used 63 vCPU-minutes."]}}